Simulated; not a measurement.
{"formula": "PtTe2", "space_group": "P-3m1", "property": "electric field gradients and quadrupole couplings", "method": {"name": "r²SCAN+rVV10", "program": "dft", "known_error": "In our tests on 74 crystals, 83 quadrupole couplings of various elements lay typically 10% from the measured ones, and within 25% four times in five, though small ones can be far off."}, "notes": ["The gradients are for atoms at rest. Vzz is the tensor's principal value of largest size.", "Spin–orbit coupling is left out, which can move the gradients at and beside Pt and Te. In our tests it moved some heavy elements' by next to nothing, and Bi's in Bi₂Se₃ by over half."], "caution": "Some of these results are doubtful; see the notes after them.", "structure": {"cell": {"a": 4.041, "c": 5.301}, "sites": [["Pt", "1a", 0, 0, 0], ["Te", "2d", "1/3", "2/3", 0.2569]], "relaxed_in": "r²SCAN+rVV10", "starting_structure": "a measured one from the Crystallography Open Database"}, "values": {"sites": {"Pt": {"Vzz_1e21_V_per_m2": null}, "Te": {"Vzz_1e21_V_per_m2": -1.68, "asymmetry": 0.0, "Vzz_axis": "along c"}}}, "ground_state": {"method": "r²SCAN+rVV10", "program": "dft", "energy_above_hull_meV_per_atom": 0, "magnetic_order": "none"}, "notes_on_the_results": {"notes": ["In 10²¹ V/m², Vzz comes out as +7.71 (asymmetry 0.00) at Pt. That isn't given as a value, since it's what is left of large parts that cancel, on which our codes have disagreed.", "At Te, a coarser mesh of k-points changes the gradient by 6%.", "By Löwdin's projections, Te's p orbital along the axis of Vzz holds 1.38 electrons, and the two across it 1.37 each on average. These counts move charge from anions to cations, so they compare only between sites with like neighbours, and to about 0.03 electron. So small an imbalance says little about the gradient."]}, "run_times": {"this_property": ["r²SCAN+rVV10 single point with electric field gradients, 2 runs (3 atoms): 12 s (6,174 k-points) and 16 s (16,128 k-points) on 16 vCPUs (AMD EPYC).", "r²SCAN+rVV10 single point (3 atoms, 3,757 k-points): 14 s on 4 vCPUs (AMD EPYC).", "Together these used 8.4 vCPU-minutes."]}}